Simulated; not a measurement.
{"formula": "MgSnAsP", "space_group": "I2_12_12_1", "property": "relaxed structure and formation energy", "method": {"name": "r²SCAN+rVV10", "program": "dft", "known_error": "On compounds with a large volume per atom in our tests, it missed measured formation enthalpies by 0.06 eV per atom and volumes by 1.7% on average. Its competing phases and elements may have used one too. Put on one zero, their energies agreed within 0.13 meV per atom in nine of ten, but about one magnetic run in fifty ended in another state."}, "notes": ["A learned potential took the relaxation's first steps, and DFT finished it. No distortion of lower symmetry was looked for, except any that an order of spins or orbitals brings, so the crystal may be unstable against one.", "The values with spin–orbit coupling rest on a further run, with no atom moved. All the others leave it out.", "The hull is built from a list of measured and predicted phases of these elements, in the same method. Most of those were relaxed by a learned potential and then loosely by DFT, which in a few left the potential's cell as it was.", "Our list of phases has no other structure of this formula, so none was compared.", "The gap in r²SCAN+rVV10 is typically 20 to 30% too narrow, by our tests."], "values": {"formation_energy_eV_per_atom": -0.4, "energy_above_hull_meV_per_atom": 3, "cohesive_energy_eV_per_atom": 3.37, "band_gap_eV": 1.39, "gap_is_direct": true, "least_direct_gap_eV": 1.39, "density_g_per_cm3": 3.97, "volume_Å3_per_atom": 26.02, "magnetic_order": "none", "formation_energy_with_spin_orbit_eV_per_atom": -0.399, "band_gap_with_spin_orbit_eV": 1.35, "least_direct_gap_with_spin_orbit_eV": 1.35, "dimensions_of_bonding": 3, "is_polar": false, "nearest_neighbours_Å": {"Sn–P": 2.53, "Mg–P": 2.54, "Sn–As": 2.6}, "neighbours": {"Mg": "2 P at 2.54 Å and 2 As at 2.60 Å [MgP₂As₂ tetrahedron, angles 107 to 115°]", "Sn": "2 P at 2.53 Å and 2 As at 2.60 Å [SnP₂As₂ tetrahedron]", "As": "2 Sn at 2.60 Å and 2 Mg at 2.60 Å", "P": "2 Sn at 2.53 Å and 2 Mg at 2.54 Å"}, "lowest_mixture_of_other_formulas": [{"formula": "Sn4As3", "space_group": "R-3m", "share_of_atoms": 0.35, "formation_energy_eV_per_atom": -0.087, "structure_is_from": "the Materials Project"}, {"formula": "Mg3P2", "space_group": "Ia-3", "share_of_atoms": 0.275, "formation_energy_eV_per_atom": -0.811, "structure_is_from": "the Materials Project"}, {"formula": "MgSnAs2", "space_group": "I-42d", "share_of_atoms": 0.2, "formation_energy_eV_per_atom": -0.402, "structure_is_from": "the Materials Project"}, {"formula": "MgP4", "space_group": "P2_1/c", "share_of_atoms": 0.175, "formation_energy_eV_per_atom": -0.398, "structure_is_from": "the Materials Project"}], "energy_above_that_mixture_meV_per_atom": 3}, "structure": {"cell": {"a": 5.934, "b": 6.011, "c": 11.674}, "sites": [["Mg", "4c", 0, 0.25, 0.1169], ["Sn", "4c", 0, 0.25, 0.6235], ["As", "4a", 0.7562, 0, 0.25], ["P", "4b", 0.25, 0.9916, 0]], "relaxed_in": "r²SCAN+rVV10", "before_relaxation": {"source": "a calculated one from the Open Quantum Materials Database", "space_group": "I2_12_12_1", "cell": {"a": 5.996, "b": 6.073, "c": 11.841}, "sites": [["Mg", "4c", 0, 0.25, 0.1168], ["Sn", "4c", 0, 0.25, 0.6229], ["As", "4a", 0.7581, 0, 0.25], ["P", "4b", 0.25, 0.994, 0]]}}, "notes_on_the_results": {"notes": ["Through its 2 As and 2 P, Mg shares corners with 4 Mg (Mg–P/As–Mg 105 to 112°) and 8 Sn. Through its 2 As and 2 P, Sn shares corners with 8 Mg and 4 Sn (Sn–P/As–Sn 108 to 110°).", "The formation energy is relative to hcp Mg, grey Sn, grey As and black P (measured enthalpies usually start from red P or else from white P, which lies higher).", "No moments survive from a start with parallel spins.", "The band gap is direct, at Γ."]}, "run_times": {"relaxation_and_ground_state": ["The learned potential PET-MAD, first guess at the structure, which DFT may not use (8 atoms): 10 s on 4 vCPUs (Intel Xeon).", "r²SCAN+rVV10 single point, 3 runs (8 atoms): from 8 s (32 k-points) to 29 s (200 k-points) on 4 vCPUs, summing to 53 s.", "r²SCAN+rVV10 relaxation (8 atoms, 48 k-points, 7 steps): 13 s on 4 vCPUs (Intel Xeon 6975P-C).", "r²SCAN+rVV10 single point with band energies, 2 runs (8 atoms, 48 k-points): 9 s (bands at 19 k-points) and 17 s (bands at 76 k-points) on 4 vCPUs (AMD EPYC).", "r²SCAN+rVV10+SOC single point with band energies (8 atoms, 32 k-points, bands at 10 k-points): 9 s on 16 vCPUs (AMD EPYC).", "Together these used 9.2 vCPU-minutes."]}}